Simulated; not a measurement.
{"guest": "Ir", "face": "IrSi(011)", "about": "Ir in place of Si, from the face inwards. That bears on whether it gathers at the face of a growing film of IrSi, or is buried in it. The face was cut from the crystal with a = 5.56, b = 3.29, c = 6.27 Å, with Si outermost.", "method": "Plane-wave PAW DFT in VASP 6.6.1, with its usual datasets at 450 eV. rev-vdW-DF2 made the structures, from the proposals of the learned potential PET-MAD. RPBE, BEEF-vdW and r²SCAN+rVV10 are single points on those, with all lengths scaled to each one's own lattice. The face is an ideal one, in a small cell with no other defect, and energies are electronic unless they say otherwise. The slab is Ir32Si32, 10.3 Å thick with its lowest 20 atoms held, in a cell of 0.79 nm² by 24.1 Å. Its k-mesh is 3×3 for structures and 4×4 shifted for energies, which are extrapolated from a Gaussian smearing of 0.2 eV, and have a dipole correction. The slab's runs have no spin, and each state was tested for a magnet from one start in rev-vdW-DF2. Against rev-vdW-DF2's, lengths are +0.6% in RPBE, +0.3% in BEEF-vdW, -0.5% in r²SCAN+rVV10. The guest is counted from solid Ir, and the atom that it replaces from solid Si, which needn't be in equilibrium with this compound.", "search": "One Si atom was replaced in each of 4 of its planes. At each site, PET-MAD relaxed 32 starts up to 1.5 Å off the site, and DFT the lowest one or two that stayed within 2.4 Å of it and left the other atoms on theirs. Any structure in which whole planes of the film had slid was set aside, even if lower, since these values are for the unfaulted film. The guest may be lower between the atoms, on top of the face, or where a neighbour has filled the site, none of which is sought here, and nor is any barrier.", "known_errors": ["Our check against measurements, mostly quoted ones, had only lone atoms in pure metals, with no halogen and only two on a lattice site. It added the interstitials' zero-point energies. For the deepest H's energy against the enthalpy of solution in the bulk, in 14 cases (H), rev-vdW-DF2 was off by a mean 0.11 eV (24% of their mean size), and by 21% in the changes between them, which met our mark. The first figure is 42% in RPBE, 52% in BEEF-vdW and 23% in r²SCAN+rVV10. For the face's state against the deepest, beside the enthalpy of segregation, in 15 cases (C, S, Si and H), rev-vdW-DF2 was off by a mean 0.29 eV (23% of their mean size), and by 56% in the changes between them, which missed our mark. The first figure is 25% in RPBE, 25% in BEEF-vdW and 30% in r²SCAN+rVV10. Those on a lattice site were off by 0.70 eV (50%) and 0.75 eV (79%), against measurements that we had marked beforehand as weak.", "In random samples, the differences between a case's states and tops moved by a mean 0.01 eV (1% of their mean size) and at most 0.10 eV, in 174 cases, with two more k-points each way in rev-vdW-DF2. Lone atoms' formation energies then moved by a mean 0.01 eV (1% of their mean size) and at most 0.14 eV, in 171 cases. The Bader charges' grid wasn't tested.", "Our DFT code, a second code with its own datasets, differed on the energies between states and tops by a mean 0.02 eV (1% of their mean size) and at most 0.14 eV, in 122 cases, and in r²SCAN+rVV10 by a mean 0.02 eV (1% of their mean size) and at most 0.15 eV, in 122 cases. It didn't repeat the formation energies.", "On lattice sites, a larger slab moved those differences in rev-vdW-DF2 by a mean 0.11 eV (13% of their mean size) and at most 0.53 eV, in 18 cases, and the formation energies by a mean 0.09 eV (5% of their mean size) and at most 0.59 eV, in 20 cases.", "Between the atoms, a larger slab moved those differences in rev-vdW-DF2 by a mean 0.08 eV (4% of their mean size) and at most 0.37 eV, in 9 cases, and the formation energies by a mean 0.05 eV (4% of their mean size) and at most 0.20 eV, in 9 cases.", "With three times the starts, on the same potential, 1 of 119 states and 1 of 15 tops were new or over 0.05 eV lower."], "sites": [{"site_under_the_outermost_atoms_Å": 0.0, "the_guest_lies": "in the site", "formation_energy_eV": {"rev-vdW-DF2": 2.69, "RPBE": 2.48, "BEEF-vdW": 2.43, "r²SCAN+rVV10": 2.77, "range": "0.34 eV, 13% of their mean size", "signs": "agree"}, "energy_over_that_at_4.5_Å_eV": {"rev-vdW-DF2": -0.45, "RPBE": -0.58, "BEEF-vdW": -0.76, "r²SCAN+rVV10": -0.6, "range": "0.31 eV, 52% of their mean size", "signs": "agree"}, "in_rev-vdW-DF2": {"move_off_the_site_Å": 0.41, "height_over_the_clean_face's_outermost_atoms_Å": 0.28, "nearest_neighbours_Å": {"Si": [2.46], "Ir": [2.52, 2.55, 2.6, 2.63]}, "bader_charge_e": -0.28, "largest_move_of_a_film_atom_Å": 0.21, "it_and_its_neighbours_Å": "Ir 0.00 0.00 0.28; Si -1.12 -1.31 -1.47; Ir -2.18 0.80 -0.71; Ir 1.28 -1.84 -0.94; Ir 0.05 2.42 -0.69; Ir 2.37 0.70 -0.62"}}, {"site_under_the_outermost_atoms_Å": 1.5, "the_guest_lies": "in the site", "formation_energy_eV": {"rev-vdW-DF2": 2.68, "RPBE": 2.58, "BEEF-vdW": 2.66, "r²SCAN+rVV10": 2.88, "range": "0.30 eV, 11% of their mean size", "signs": "agree"}, "energy_over_that_at_4.5_Å_eV": {"rev-vdW-DF2": -0.47, "RPBE": -0.47, "BEEF-vdW": -0.53, "r²SCAN+rVV10": -0.49, "range": "0.06 eV, 12% of their mean size", "signs": "agree"}, "in_rev-vdW-DF2": {"move_off_the_site_Å": 0.41, "height_over_the_clean_face's_outermost_atoms_Å": -1.52, "nearest_neighbours_Å": {"Si": [2.4], "Ir": [2.54, 2.55, 2.55, 2.59, 2.59, 2.81]}, "bader_charge_e": -0.32, "largest_move_of_a_film_atom_Å": 0.58, "it_and_its_neighbours_Å": "Ir 0.00 0.00 -1.52; Si -1.19 -1.46 -0.04; Ir -0.55 -0.73 -3.89; Ir 1.13 -2.03 -0.48; Ir -2.24 0.71 -0.53; Ir 2.28 0.56 -0.45; Ir -0.01 2.46 -0.71; Ir 0.79 1.75 -3.58"}}, {"site_under_the_outermost_atoms_Å": 2.7, "the_guest_lies": "in the site", "formation_energy_eV": {"rev-vdW-DF2": 3.53, "RPBE": 3.43, "BEEF-vdW": 3.49, "r²SCAN+rVV10": 3.79, "range": "0.36 eV, 10% of their mean size", "signs": "agree"}, "energy_over_that_at_4.5_Å_eV": {"rev-vdW-DF2": 0.38, "RPBE": 0.37, "BEEF-vdW": 0.3, "r²SCAN+rVV10": 0.42, "range": "0.12 eV, 33% of their mean size", "signs": "agree"}, "in_rev-vdW-DF2": {"move_off_the_site_Å": 0.16, "height_over_the_clean_face's_outermost_atoms_Å": -2.53, "nearest_neighbours_Å": {"Ir": [2.51, 2.56, 2.58, 2.59, 2.64, 2.66], "Si": [2.69]}, "bader_charge_e": -0.05, "largest_move_of_a_film_atom_Å": 0.53, "it_and_its_neighbours_Å": "Ir 0.00 0.00 -2.53; Ir 0.73 0.81 -0.27; Ir -1.04 2.03 -3.68; Ir 2.27 -0.61 -3.60; Ir 0.17 -2.43 -3.41; Ir -2.26 -0.54 -3.78; Ir -0.60 -1.74 -0.61; Si 1.26 1.44 -4.43"}}, {"site_under_the_outermost_atoms_Å": 4.5, "the_guest_lies": "in the site", "formation_energy_eV": {"rev-vdW-DF2": 3.15, "RPBE": 3.06, "BEEF-vdW": 3.19, "r²SCAN+rVV10": 3.37, "range": "0.31 eV, 10% of their mean size", "signs": "agree"}, "in_rev-vdW-DF2": {"move_off_the_site_Å": 0.55, "height_over_the_clean_face's_outermost_atoms_Å": -4.44, "nearest_neighbours_Å": {"Ir": [2.5, 2.51, 2.52, 2.59, 2.65, 2.75], "Si": [2.71, 2.98]}, "bader_charge_e": -0.09, "largest_move_of_a_film_atom_Å": 0.69, "it_and_its_neighbours_Å": "Ir 0.00 0.00 -4.44; Ir -0.58 -0.73 -6.76; Ir -2.21 0.59 -3.41; Ir 1.10 -1.99 -3.36; Ir -0.13 2.43 -3.57; Ir 2.32 0.56 -3.29; Si -1.24 -1.47 -2.53; Ir 0.76 1.75 -6.42; Si -2.76 -0.33 -5.54"}}], "doubts": ["Some of these results are doubtful; see the notes after them."], "notes_on_the_results": {"doubts": ["The state at 1.5 Å has a whole plane of the film shifted sideways by 0.3 Å, so its energy may depend on the slab's size.", "The state at 2.7 Å has a whole plane of the film shifted sideways by 0.4 Å, so its energy may depend on the slab's size.", "The state at 4.5 Å has a whole plane of the film shifted sideways by 0.5 Å, so its energy may depend on the slab's size."]}, "run_times": ["rev-vdW-DF2 single points on a crystal at several volumes in VASP, 3 runs (1 to 8 atoms): 359 to 931 s each on 16 vCPUs (AMD EPYC).", "RPBE single points on a crystal at several volumes in VASP, 3 runs (1 to 8 atoms): 23 to 225 s each on 16 vCPUs (AMD EPYC).", "BEEF-vdW single points on a crystal at several volumes in VASP, 3 runs (1 to 8 atoms): 226 to 875 s each on 16 vCPUs (AMD EPYC, Intel Xeon).", "r²SCAN+rVV10 single points on a crystal at several volumes in VASP, 3 runs (1 to 8 atoms): 80 to 589 s each on 16 vCPUs (AMD EPYC).", "a search with the learned potential PET-MAD, 5 runs (64 atoms): 41 to 88 s each on 16 vCPUs (AMD EPYC, Intel Xeon).", "rev-vdW-DF2 relaxation of a slab in VASP, with the learned potential PET-MAD choosing the steps, 7 runs (64 atoms): 674 to 1,583 s each on 16 vCPUs (AMD EPYC, Intel Xeon).", "rev-vdW-DF2 single point on a slab in VASP, with Bader's charges by critic2, 5 runs (64 atoms): 355 to 1,015 s each on 16 vCPUs (AMD EPYC, Intel Xeon).", "RPBE, BEEF-vdW and r²SCAN+rVV10 single points on a slab in VASP, 5 runs (64 atoms): 1,729 to 2,740 s each on 16 vCPUs (AMD EPYC).", "rev-vdW-DF2 test for spin in VASP, 5 runs (64 atoms): 954 to 1,715 s each on 16 vCPUs (AMD EPYC, Intel Xeon)."]}